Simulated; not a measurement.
{"formula": "Ti3O5", "space_group": "P2/c", "property": "electric field gradients and quadrupole couplings", "method": {"name": "r²SCAN+U (U = 1.4 eV on Ti)", "program": "dft", "known_error": "In our tests on 74 crystals, none a known magnet or with a U, 83 quadrupole couplings lay typically 10% from the measured ones, but small ones can be far off, and in four salts with nearly degenerate d orbitals Fe's Mössbauer splittings were mostly 1.6 to 3 times too large."}, "notes": ["The gradients are for atoms at rest. Vzz is the tensor's principal value of largest size. A coupling is the size of eQVzz/h, for the isotope's tabulated quadrupole moment Q (Stone, IAEA, INDC(NDS)-0833, 2021). A site's number counts its element's sites in the structure's order.", "The gradients are those of the magnetic state, whose order, uneven filling of the orbitals or slight distortion can give a site a gradient or an asymmetry that the structure's symmetry forbids. Where it makes a site's atoms differ, the largest is given. An NQR line leaves out the hyperfine field of that order, which would split it.", "The remaining notes are on the crystal's structure and ground state.", "r²SCAN+U can choose the wrong magnetic order, or give one to a crystal that really has none.", "A U can give moments to a compound with one d electron that really has none, as it does the metal SrVO₃, and VO₂, whose ions really pair."], "caution": "Some of these results are doubtful; see the notes after them.", "structure": {"cell": {"a": 7.153, "b": 5.14, "c": 10.041, "beta": 108.79}, "sites": [["Ti", "4g", 0.1577, 0.2355, 0.3833], ["Ti", "4g", 0.2519, 0.2498, 0.7544], ["Ti", "4g", 0.3424, 0.2535, 0.1193], ["O", "2e", 0, 0.9426, 0.25], ["O", "2f", 0.5, 0.5398, 0.25], ["O", "4g", 0.1231, 0.3973, 0.1758], ["O", "4g", 0.2195, 0.0819, 0.5667], ["O", "4g", 0.2851, 0.4054, 0.9464], ["O", "4g", 0.396, 0.092, 0.3345]], "relaxed_in": "r²SCAN+U (U = 1.4 eV on Ti)", "starting_structure": "a measured one from the Crystallography Open Database"}, "values": {"sites": {"Ti1": {"Vzz_1e21_V_per_m2": 6.01, "asymmetry": 0.13, "Vzz_axis": "at 14° to its shortest bond (to O)", "isotope": "49Ti", "quadrupole_coupling_size_MHz": 35.9, "highest_NQR_line_MHz": 7.68}, "Ti2": {"Vzz_1e21_V_per_m2": 6.76, "asymmetry": 0.44, "Vzz_axis": "at 37° to its shortest bond (to O)", "isotope": "49Ti", "quadrupole_coupling_size_MHz": 40.4, "highest_NQR_line_MHz": 8.47}, "Ti3": {"Vzz_1e21_V_per_m2": -2.6, "asymmetry": 0.11, "Vzz_axis": "at 44° to its shortest bond (to O)", "isotope": "49Ti", "quadrupole_coupling_size_MHz": 15.5, "highest_NQR_line_MHz": 3.32}, "O1": {"Vzz_1e21_V_per_m2": -2.44, "asymmetry": 0.11, "isotope": "17O", "quadrupole_coupling_size_MHz": 1.51, "highest_NQR_line_MHz": 0.453}, "O2": {"Vzz_1e21_V_per_m2": -2.63, "asymmetry": 0.39, "isotope": "17O", "quadrupole_coupling_size_MHz": 1.63, "highest_NQR_line_MHz": 0.475}, "O3": {"Vzz_1e21_V_per_m2": -1.48, "asymmetry": 0.97, "isotope": "17O", "quadrupole_coupling_size_MHz": 0.915, "highest_NQR_line_MHz": 0.243}, "O4": {"Vzz_1e21_V_per_m2": -2.31, "asymmetry": 0.41, "isotope": "17O", "quadrupole_coupling_size_MHz": 1.43, "highest_NQR_line_MHz": 0.416}, "O5": {"Vzz_1e21_V_per_m2": -2.05, "asymmetry": 0.23, "isotope": "17O", "quadrupole_coupling_size_MHz": 1.27, "highest_NQR_line_MHz": 0.377}, "O6": {"Vzz_1e21_V_per_m2": 2.24, "asymmetry": 0.85, "isotope": "17O", "quadrupole_coupling_size_MHz": 1.39, "highest_NQR_line_MHz": 0.376}}}, "ground_state": {"method": "r²SCAN+U", "program": "dft", "energy_above_hull_meV_per_atom": 0, "magnetic_order": "antiferromagnetic"}, "notes_on_the_results": {"notes": ["Where the asymmetry is near 1, Vzz's sign and axis say little.", "The remaining notes are on the crystal's structure and ground state.", "Against the structure on which the magnetic orders were first compared, the lowest one's relaxation shifts atoms by up to 0.05 Å.", "The electrons with a U may settle in several states, and this is the lowest that a search found in this cell."]}, "run_times": {"this_property": ["r²SCAN+U single point with electric field gradients (32 atoms, 120 k-points, spin-polarised): 1.8 min on 16 vCPUs (AMD EPYC)."]}}